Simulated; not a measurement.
{"formula": "CaRhGa6", "space_group": "P4/mmm", "property": "optical response and colour of a metal", "method": {"name": "r²SCAN", "program": "dft", "known_error": "In our tests on 21 metals, its reflectance near 633 nm missed the measured one by 4 percentage points in the median, but by 19 to 28 in copper, TiN and AuAl₂, and in an earlier test by 38 in VN."}, "notes": ["The spectrum is that of independent particles, without local fields or spin–orbit coupling. The free electrons' damping isn't calculated, but taken as 0.1 eV. The transitions between bands are smeared by 0.1 eV, and their lifetimes, which would smooth peaks and dips, are left out.", "A reflectance is a flat surface's at normal incidence, and the colour is that of its mirror reflection in daylight. They and ε are means over polarisations. The film is free-standing and has that mean ε, and the sunlight is AM1.5G. The sphere is far smaller than the wavelength, and a value for a range is a mean over photon energy.", "The lowest plasmon is taken as the first energy at which ε₁ rises through zero with an ε₂ under 2, or under 5 if that zero is sharp. The strongest peak of energy loss can lie far higher. Over 8 eV ε₁ often grazes zero, so the plasmon can be many eV wide, and another zero could have counted. Its energy hasn't been tested against measurement."], "values": {"unscreened_plasma_energy_of_free_electrons_eV": 5.65, "least_unscreened_plasma_energy_over_polarisations_eV": 4.72, "polarisation_of_plasmon_and_onset": "across c", "lowest_plasmon_eV": 14.22, "interband_onset_eV": null, "reflectance_percent": {"450 nm": 57, "550 nm": 57, "633 nm": 58, "650 nm": 57}, "permittivity_at_633_nm": {"ε1": -2.7, "ε2": 22}, "interband_ε2": {"0.5 eV": 62, "0.75 eV": 53, "1 eV": 34, "1.25 eV": 26, "1.5 eV": 19, "2 eV": 21, "3 eV": 14, "5 eV": 7.6}, "plasmonic_quality_−ε1/ε2_at_633_nm": 0.12, "colour_CIELAB": {"L*": 80, "a*": 1, "b*": 0, "C*": 1}, "sunlight_absorbed_by_an_opaque_piece_percent": 35, "daylight_through_a_10_nm_film_percent": 22, "width_of_hyperbolic_range_eV": 0.0, "absorption_of_a_small_sphere_in_water_um2_per_um3": {"400 to 700 nm": 15, "700 to 1350 nm": 5.3}, "mean_interband_ε2_from_800_to_2500_nm": 37}, "structure": {"cell": {"a": 4.216, "c": 8.312}, "sites": [["Ca", "1a", 0, 0, 0], ["Rh", "1b", 0, 0, 0.5], ["Ga", "2h", 0.5, 0.5, 0.1456], ["Ga", "4i", 0, 0.5, 0.332]], "relaxed_in": "r²SCAN", "starting_structure": "a calculated one from the Open Quantum Materials Database"}, "ground_state": {"method": "r²SCAN", "program": "dft", "energy_above_hull_meV_per_atom": 13, "magnetic_order": "none"}, "notes_on_the_results": {"notes": ["The free electrons' plasma energy is 5.65 eV (6.1 across c and 4.7 along c). The plasmon is given for light polarised across c, where the crystal conducts best. That polarisation's ε₁ first rises through zero at 1.80 eV, but with an ε₂ of 22 that is too damped to count as a plasmon. The lowest zero that is sharp, or has little loss, is the plasmon at 14.22 eV.", "For light polarised across c, the ε₂ of the transitions between bands is already over 1 at 0.3 eV, the lowest energy that is looked at, so no onset is given. A clear window, in which it stays under 1 just above the plasmon, is looked for only where the plasmon lies under 5 eV.", "At 633 nm, depending on the polarisation, it reflects 59% across c and 55% along c, a contrast of 4 points.", "The absorption of a small sphere of it in water has no strong, clear peak between 0.5 and 5 eV, but rises to 70 μm² per μm³ by 5 eV. The sphere's plasmon needs ε₁ near −3.5 and a small ε₂.", "From 2.21 eV to 3.12 eV, ε₁ is negative for one polarisation and positive for another, and that is the widest of several such stretches. But to count as hyperbolic it has to be larger in size than ε₂ in both, and no such range is 0.05 eV wide. Within that stretch it comes nearest at 2.56 eV, where ε is −7.1 + 17i across c and 4.0 + 15i along c."]}, "run_times": {"this_property": ["r²SCAN single point with independent-particle optics (8 atoms, 400 k-points, 54 empty bands): 13 min on 4 vCPUs (AMD EPYC)."]}}